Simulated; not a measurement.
{"series": "Loss of Br from MBr(NMe2)3 as a radical, in the gas", "what_changes": "the central atom, M", "about": "These values are gathered from the members' own records, and the series may have further members that aren't given here. A pair of members is compared in the methods that have both. The methods disagree on it if two put it in opposite orders, each by more than any stated margin, and it's otherwise too close to tell if one is within that margin. Signs are counted likewise. A percentage is null where the mean size is within the margin. Agreement between methods doesn't show that they're right.", "quantities": [{"quantity": "the reaction's enthalpy at 298 K, in kJ/mol", "methods_and_checks": [{"for": ["TiBr(NMe2)3", "ZrBr(NMe2)3", "HfBr(NMe2)3"], "about": "Single points, in Gaussian bases, on PBE0-D3(BJ) structures, with shared vibrational and spin–orbit terms. CCSD(T) is in a triple-zeta basis, with MP2's correction to quadruple zeta. A member may never have been made. The check that follows covers only the members that are marked as within it. On 30 measured transition metals' bond enthalpies (nearly all to F, Cl or methyl, and none of them to Zr or Hf), ωB97M-V is off by a mean of 18 kJ/mol (4.8%), and passes the marks that were set beforehand."}, {"for": ["SiBr(NMe2)3"], "about": "Single points, in Gaussian bases, on PBE0-D3(BJ) structures, with shared vibrational and spin–orbit terms. CCSD(T) is in a triple-zeta basis, with MP2's correction to quadruple zeta. A member may never have been made. The check that follows covers only the members that are marked as within it. On 36 measured main-group bond enthalpies (nearly all to H, halogens or alkyls, and none of them to Ga or In), ωB97M-V is off by a mean of 10 kJ/mol (3.1%), and passes the marks that were set beforehand."}], "members": [{"member": "TiBr(NMe2)3", "note": "It's within the check. ωB97M-V's reaction energy is 38 kJ/mol below CCSD(T)'s 450 (both electronic), so the main value is unsure.", "ωB97M-V": 393.0, "PBE0-D3(BJ)": 409.2, "r²SCAN-D4": 432.4, "ωB97M(2)": 429.9, "CCSD(T)": 430.6}, {"member": "ZrBr(NMe2)3", "ωB97M-V": 459.0, "PBE0-D3(BJ)": 457.5, "r²SCAN-D4": 461.7, "ωB97M(2)": 467.9, "CCSD(T)": 465.0}, {"member": "HfBr(NMe2)3", "ωB97M-V": 477.9, "PBE0-D3(BJ)": 474.3, "r²SCAN-D4": 477.4, "ωB97M(2)": 487.3, "CCSD(T)": 484.8}, {"member": "SiBr(NMe2)3", "note": "It's within the check.", "ωB97M-V": 426.4, "PBE0-D3(BJ)": 415.0, "r²SCAN-D4": 409.7, "ωB97M(2)": 429.0, "CCSD(T)": 425.6}], "agreement": {"margin": 4.0, "all methods": {"on_each_member's_sign": {"agree": 4, "disagree": 0}, "on_each_pair's_order": {"agree": 5, "disagree": 1}}, "PBE0-D3(BJ) against ωB97M-V": {"on_each_member's_sign": {"agree": 4, "disagree": 0}, "on_each_pair's_order": {"agree": 6, "disagree": 0}, "mean_difference": -0.075, "mean_absolute_difference_as_percent_of_the_mean_size": 1.9, "mean_absolute_difference_in_changes_between_members_as_percent_of_their_mean_size": 29.6}, "r²SCAN-D4 against ωB97M-V": {"on_each_member's_sign": {"agree": 4, "disagree": 0}, "on_each_pair's_order": {"agree": 5, "disagree": 1}, "mean_difference": 6.22, "mean_absolute_difference_as_percent_of_the_mean_size": 3.4, "mean_absolute_difference_in_changes_between_members_as_percent_of_their_mean_size": 59.7}, "ωB97M(2) against ωB97M-V": {"on_each_member's_sign": {"agree": 4, "disagree": 0}, "on_each_pair's_order": {"agree": 5, "disagree": 0, "too_close_to_tell": 1}, "mean_difference": 14.5, "mean_absolute_difference_as_percent_of_the_mean_size": 3.3, "mean_absolute_difference_in_changes_between_members_as_percent_of_their_mean_size": 36.0}, "CCSD(T) against ωB97M-V": {"on_each_member's_sign": {"agree": 4, "disagree": 0}, "on_each_pair's_order": {"agree": 5, "disagree": 1}, "mean_difference": 12.4, "mean_absolute_difference_as_percent_of_the_mean_size": 2.9, "mean_absolute_difference_in_changes_between_members_as_percent_of_their_mean_size": 40.4}}}, {"quantity": "the length of the bond that breaks, in Å", "methods_and_checks": ["Relaxed in PBE0-D3(BJ), in the DFT code. On 33 measured gas-phase bond lengths, PBE0-D3(BJ) is off by a mean of 0.009 Å (0.5%), and passes the marks that were set beforehand."], "members": [{"member": "TiBr(NMe2)3", "PBE0-D3(BJ)": 2.431}, {"member": "ZrBr(NMe2)3", "PBE0-D3(BJ)": 2.574}, {"member": "HfBr(NMe2)3", "PBE0-D3(BJ)": 2.546}, {"member": "SiBr(NMe2)3", "PBE0-D3(BJ)": 2.273}]}]}